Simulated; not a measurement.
{"formula": "Mn15CrO32", "space_group": "C2/m", "property": "Bader charges", "method": {"name": "r²SCAN+U (U = 1.7 eV on Mn and 1 eV on Cr), with Bader's analysis of the density", "program": "our DFT code", "known_error": "In our tests on over 100 crystals, our DFT code's and VASP's mean charges of an element differed by 0.01 e in the median, and by about 0.3 e at most, in perchlorates, where our DFT code's match a calculation with all the electrons."}, "notes": ["A Bader charge is not an oxidation state: in a salt it's usually smaller, and in an alloy it also counts how the atoms share the space.", "Our own script averages the atoms' charges, and gives any maximum of the density on a bond between two like atoms of a non-metal or metalloid to those atoms.", "The remaining notes are on the crystal's structure and ground state.", "In our tests on oxides, the gap in r²SCAN with a U missed measured ones by 0.5 eV on average, and was about as often too wide as too narrow.", "r²SCAN+U can choose the wrong magnetic order, or give one to a crystal that really has none."], "caution": "The crystal's structure or ground state is in some doubt; see the notes after the results.", "values": {"mean_charges_e": {"Mn": 1.99, "Cr": 2.06, "O": -1.0}, "mean_basin_volumes_Å3": {"Mn": 6.8, "Cr": 6.9, "O": 13.1}}, "structure": {"cell": {"a": 11.427, "b": 11.419, "c": 9.89, "beta": 125.24}, "sites": [["Mn", "2a", 0, 0, 0], ["Mn", "4f", 0.25, 0.25, 0.5], ["Mn", "4h", 0, 0.2505, 0.5], ["Mn", "4i", 0.2494, 0, 1], ["Mn", "8j", 0.2498, 0.1249, 0.25], ["Mn", "8j", 0.2493, 0.1253, 0.7494], ["Cr", "2b", 0, 0.5, 0], ["O", "4i", 0.132, 0, 0.2355], ["O", "4i", 0.1463, 0, 0.7643], ["O", "4i", 0.3528, 0, 0.2353], ["O", "4i", 0.3658, 0, 0.7636], ["O", "8j", 0.1317, 0.1399, 0.5139], ["O", "8j", 0.1319, 0.1107, 0.0146], ["O", "8j", 0.132, 0.2506, 0.7353], ["O", "8j", 0.1325, 0.3608, 0.5145], ["O", "8j", 0.134, 0.3898, 0.0158], ["O", "8j", 0.1471, 0.2501, 0.2647]], "relaxed_in": "r²SCAN+U (U = 1.7 eV on Mn and 1 eV on Cr)", "starting_structure": "a calculated one from the Materials Project"}, "ground_state": {"method": "r²SCAN+U", "program": "our DFT code", "energy_above_hull_meV_per_atom": 80, "magnetic_order": "ferromagnetic"}, "notes_on_the_results": {"notes": ["The remaining notes are on the crystal's structure and ground state.", "The gap depends on the magnetic order: on the k-points of the final runs in r²SCAN+U, an order with opposed spins at +2.2 meV per Mn or Cr atom has a gap about 0.3 eV wider than the given order's."]}, "run_times": {"this_property": ["Our DFT code, r²SCAN+U single point with Bader charges (48 atoms, 80 k-points, spin-polarised): 3.4 min on 16 vCPUs (Intel Xeon)."]}}